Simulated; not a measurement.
{"formula": "AlCrO4", "space_group": "Cmmm", "property": "magnetic ordering temperature, exchange couplings and magnons", "method": {"name": "r²SCAN linear response, with a classical Monte Carlo", "program": "The DFT code and UppASD 6.0.2"}, "notes": ["The spins are turned slightly, with all the electrons free to relax, and the energy is mapped on E = −Σ J e·e over pairs of unit vectors, so a positive J favours parallel spins.", "The response leaves out the U with which the crystal was relaxed.", "The Curie–Weiss temperature is much rougher than an ordering temperature, and can have the wrong sign where couplings compete.", "A coupling's neighbours are the number of such pairs that an atom of its first site has, on average.", "The remaining notes are on the crystal's structure and ground state.", "r²SCAN+U can choose the wrong magnetic order, or give one to a crystal that really has none."], "caution": "Some of these results are doubtful; see the notes after them.", "values": {"curie_temperature_K": 116, "mean_field_temperature_K": 167, "curie_weiss_temperature_K": 167, "model_keeps_the_order": true, "magnon_bandwidth_meV": 156, "spin_wave_stiffness_meV_Å2": 239, "exchange_stiffness_pJ_per_m": 1.8, "mean_spins_with_what_they_induce_μB": {"Cr": 1.0}, "chief_couplings": [{"pair": "Cr–Cr", "distance_Å": 2.86, "neighbours": 2, "J_meV": 14.1}, {"pair": "Cr–Cr", "distance_Å": 4.37, "neighbours": 4, "J_meV": 1.8}, {"pair": "Cr–Cr", "distance_Å": 5.22, "neighbours": 8, "J_meV": 0.9}, {"pair": "Cr–Cr", "distance_Å": 5.71, "neighbours": 2, "J_meV": -2.2}, {"pair": "Cr–Cr", "distance_Å": 6.73, "neighbours": 4, "J_meV": 0.23}, {"pair": "Cr–Cr", "distance_Å": 7.19, "neighbours": 8, "J_meV": 0.23}]}, "structure": {"cell": {"a": 6.098, "b": 6.255, "c": 2.857}, "sites": [["Al", "2a", 0, 0, 0], ["Cr", "2c", 0.5, 0, 0.5], ["O", "4h", 0.2024, 0, 0.5], ["O", "4i", 0, 0.3034, 0]], "relaxed_in": "r²SCAN+U (U = 1 eV on Cr)", "starting_structure": "a calculated one from the Alexandria database"}, "ground_state": {"method": "r²SCAN+U", "program": "dft", "energy_above_hull_meV_per_atom": 105, "magnetic_order": "ferromagnetic"}, "notes_on_the_results": {"notes": ["An oxide or a halide without a gap is often a false metal, whose couplings can be far from the real crystal's.", "In this calculation it is a metal.", "All of one atom's couplings add up to: Cr +43.1 meV. The model fades them out between 12 and 24 Å, and each sum is of the faded ones, though the chief couplings are given whole.", "In the model this order is stable against every small turn, so no spiral, canting or other order lies lower.", "Moments this small change their size as they turn, which the model leaves out, so the temperatures may be wrong by a factor of two or more.", "The magnons are from linear spin-wave theory without anisotropy. Their stiffness is the geometric mean of three principal values that run from 210 to 260 meV Å². The higher magnons would be broadened by the electrons' spin flips. The model holds these small moments at a fixed size, so its magnons may be far off.", "The response is on a k-mesh of 1,728 points, with a smearing of 0.1 eV.", "A metal's distant couplings converge slowly. In our test on 142 metals of up to 16 atoms, by the force theorem, a k-mesh 1.5 times as fine, with the couplings faded out by 36 Å, changed the mean-field temperature by a median 1%. It changed those stiffnesses and magnon speeds that we would give as values by a median 3%, and one in ten by over 14%, and it reversed the order's stability against small turns in 9 of the metals.", "The remaining notes are on the crystal's structure and ground state.", "The crystal comes out as a metal with its U, which suits insulators: a U favours moments, and an order of charges or orbitals that would open a gap can be missed."]}, "run_times": {"this_property": ["r²SCAN single point (6 atoms, 252 k-points, spin-polarised, light settings): 11 s on 4 vCPUs (Intel Xeon).", "r²SCAN single point with exchange couplings (6 atoms, 1,728 k-points, spin-polarised): 5.0 min on 4 vCPUs (Intel Xeon).", "UppASD, classical Heisenberg Monte Carlo temperature scan with the model's ground state and spin waves (1 spin and 536 couplings per cell, supercells of some thousands of spins): 2.8 min on 2 vCPUs (Intel Xeon).", "Together these used 26 vCPU-minutes."]}}